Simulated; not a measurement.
{"conductor": "Rh (fcc)", "boundary": "Σ5 (210)[001] symmetric tilt boundary", "disorientation_deg": 36.9, "guest": "Si", "series": ["The resistance that guests add to the Σ5 (210)[001] symmetric tilt boundary of Rh (fcc)", "The resistance that Si adds to conductors' grain boundaries"], "method": "Landauer transmission at zero bias between two semi-infinite perfect crystals, from plane-wave PAW DFT in our DFT code, in r²SCAN, PBEsol and LAK (the meta-GGA of Lebeda, Aschebrock and Kümmel), all on one structure. The junction's potential comes from a slab of 59 atoms, with about 15 Å or more of each crystal, k-points that span 38 Å or more, a Gaussian smearing of 0.1 eV and no search for lower electronic states. Each crystal's potential comes from a bulk run of its own. The plane waves fade out smoothly around 450 eV in r²SCAN, 360 eV in PBEsol and 570 eV in LAK. The conductance per area, G, is averaged over the electrons' energies at 300 K, with the atoms at rest, and is summed over 495 inequivalent k-points in r²SCAN, which the program refined. With G₁ and G₂ the perfect crystals' ballistic conductances, the specific resistance is 1/G − (1/G₁ + 1/G₂)/2, a formula that takes the arriving electrons' directions to be randomised. 1 fΩ m² is 10⁻¹⁵ Ω m². Those sizes and methods are of the cell with 6.19 guests per nm². The clean boundary has the same cutoffs, in its own repeat.", "structure_found_by": "The clean boundary is flat, ordered and at 0 K. 1,798 trials on interatomic potentials, ranked by the learned potential PET-MAD, proposed its forms. r²SCAN relaxed the best in a periodic bicrystal, whose boundaries are about 13 Å apart, and this is the lowest that ended soundly, or the simplest that ties with it. It was then set between two perfect crystals at r²SCAN's lattice, which were held at the offset of that bicrystal's grains, and r²SCAN relaxed the 20 Å between them again, in a slab with about 7 Å or more of each. At 1.24 guests per nm², a learned potential proposed the guest's sites, r²SCAN relaxed 8 of them, and the lowest sound one was taken. Each denser cell starts from that site in a smaller repeat, with no new search, so it needn't be the lowest form at its coverage, and whether it would form wasn't calculated. Every cell was relaxed as a bicrystal with guests at one of its two boundaries, whose grains could part and slide, and then between perfect crystals as the clean one was. The guests are an ordered array, and not a random one. The dilute guest had no moment over 0.1 μB, so no cell has spin.", "tests": "On 15 ordered grain boundaries in 11 conductors, 25 Å of each crystal in the slab changed the resistance by at most 0.5%. Relaxing a region about 10 Å thicker around each of those boundaries changed its resistance by at most 2%. As a second code, SIESTA with TBtrans repeated 200 of our smaller ordered boundaries in PBEsol, on the same structures and by the same formula. Of those, 95 had a guest, and 183 were drawn at random. It gave no result on 2 more. Our DFT code's whole resistance differed from SIESTA's by a median 1.3%, and by at most 20%. In seven null tests, in which the guest was the host's own atom in a shaken supercell, the resistance came within 1.5% of the clean boundary's, and our margin for a real change is twice that. Without the refined run, what the guests add in the main method moved by a median 0.2% of the clean boundary's resistance, and by at most 3%, in 51 cells of 19 cases. A null test at copper's coherent twin was then 3.6% off, so without that run the margin is 7% at a boundary that reflects under a tenth.", "lab_check": "We found no usable measurement of what a known amount of an impurity adds to a boundary's resistance. On elemental metals' clean boundaries this method missed its lab check, as in earlier studies, since real polycrystals resisted up to several times as much.", "the_dilute_site": {"about": "In r²SCAN, PBEsol and RPBE, on r²SCAN's structures, scaled to each method's lattice, at a fixed length and at 0 K. A negative energy favours the boundary over the guest's lowest site in the bulk. In 20 tests, twice the area moved such an energy by about 0.04 eV on average (3 to 6% of the mean size), and by 0.2 eV at most. The lab check above isn't of these energies.", "sort": "in place of Rh", "distance_from_the_boundary's_plane_A": 1.27, "segregation_energy_eV": {"r²SCAN": -0.92, "PBEsol": -0.95, "RPBE": -0.88}}, "by_coverage": [{"guests_per_nm2": 1.24, "guests'_spacing_along_their_rows_and_between_those_A": [8.5, 9.5], "doubts": ["Some of these results are doubtful; see the notes after them."], "results": {"r²SCAN": {"specific_resistance_fOhm_m2": 0.392, "conductance_per_fOhm_m2": 1.225, "perfect_crystal's_ballistic_conductance_per_fOhm_m2": 2.36, "percent_of_channels_reflected": 48.1, "program's_estimate_of_the_k_sum's_error_in_the_conductance_percent": 0.9}, "PBEsol": {"specific_resistance_fOhm_m2": 0.4, "conductance_per_fOhm_m2": 1.209, "perfect_crystal's_ballistic_conductance_per_fOhm_m2": 2.34, "percent_of_channels_reflected": 48.4, "program's_estimate_of_the_k_sum's_error_in_the_conductance_percent": 0.8}, "LAK": {"specific_resistance_fOhm_m2": 0.383, "conductance_per_fOhm_m2": 1.242, "perfect_crystal's_ballistic_conductance_per_fOhm_m2": 2.37, "percent_of_channels_reflected": 47.6, "program's_estimate_of_the_k_sum's_error_in_the_conductance_percent": 0.7}}, "clean_boundary's_specific_resistance_fOhm_m2": {"r²SCAN": 0.309, "PBEsol": 0.317, "LAK": 0.302}, "added_resistance_fOhm_m2": {"r²SCAN": 0.083, "PBEsol": 0.083, "LAK": 0.082}, "added_as_percent_of_the_clean": {"r²SCAN": 27, "PBEsol": 26, "LAK": 27}, "agreement": "All 3 methods with a value have it raise the resistance, by 26% to 27%.", "in_r²SCAN": {"guest's_neighbours_within_1.25_times_its_shortest_bonds_A": {"Rh": [2.29, 2.44, 2.45, 2.45, 2.54, 2.58, 2.58, 2.8, 2.8]}, "widening_over_the_clean_boundary_A": -0.05, "grains'_slide_from_the_start_A": 0.09, "largest_change_in_a_distance_under_3.5_A_from_the_start_A": 0.1, "guest's_Bader_charge_e": 1.02}, "notes_on_the_results": {"doubts": ["In r²SCAN and PBEsol and LAK this cell or the clean one lacks the second, refined self-consistent run, so their difference is less sure.", "In the transmission's longer slab r²SCAN leaves a force of 0.11 eV/Å on a relaxed atom."]}}, {"guests_per_nm2": 3.1, "guests'_spacing_along_their_rows_and_between_those_A": [4.7, 6.9], "doubts": ["Some of these results are doubtful; see the notes after them."], "results": {"r²SCAN": {"specific_resistance_fOhm_m2": 0.537, "conductance_per_fOhm_m2": 1.04, "perfect_crystal's_ballistic_conductance_per_fOhm_m2": 2.36, "percent_of_channels_reflected": 55.9, "program's_estimate_of_the_k_sum's_error_in_the_conductance_percent": 0.8}, "PBEsol": {"specific_resistance_fOhm_m2": 0.546, "conductance_per_fOhm_m2": 1.028, "perfect_crystal's_ballistic_conductance_per_fOhm_m2": 2.34, "percent_of_channels_reflected": 56.1, "program's_estimate_of_the_k_sum's_error_in_the_conductance_percent": 0.8}, "LAK": {"specific_resistance_fOhm_m2": 0.528, "conductance_per_fOhm_m2": 1.053, "perfect_crystal's_ballistic_conductance_per_fOhm_m2": 2.37, "percent_of_channels_reflected": 55.6, "program's_estimate_of_the_k_sum's_error_in_the_conductance_percent": 0.8}}, "clean_boundary's_specific_resistance_fOhm_m2": {"r²SCAN": 0.309, "PBEsol": 0.317, "LAK": 0.302}, "added_resistance_fOhm_m2": {"r²SCAN": 0.228, "PBEsol": 0.228, "LAK": 0.226}, "added_as_percent_of_the_clean": {"r²SCAN": 74, "PBEsol": 72, "LAK": 75}, "agreement": "All 3 methods with a value have it raise the resistance, by 72% to 75%.", "in_r²SCAN": {"guest's_neighbours_within_1.25_times_its_shortest_bonds_A": {"Rh": [2.36, 2.37, 2.45, 2.45, 2.46, 2.47, 2.48, 2.51, 2.54]}, "widening_over_the_clean_boundary_A": -0.21, "grains'_slide_from_the_start_A": 0.75, "largest_change_in_a_distance_under_3.5_A_from_the_start_A": 0.83, "guest's_Bader_charge_e": 1.01}, "notes_on_the_results": {"doubts": ["From its start at the searched site the grains slid by 0.8 Å, and neighbours' distances changed by up to 0.8 Å. So the boundary has changed its form, and the added resistance includes that.", "In r²SCAN and PBEsol and LAK this cell or the clean one lacks the second, refined self-consistent run, so their difference is less sure.", "In the transmission's longer slab r²SCAN leaves a force of 0.12 eV/Å on a relaxed atom."]}}, {"guests_per_nm2": 6.19, "guests'_spacing_along_their_rows_and_between_those_A": [3.8, 4.3], "doubts": ["Some of these results are doubtful; see the notes after them."], "results": {"r²SCAN": {"specific_resistance_fOhm_m2": 0.494, "conductance_per_fOhm_m2": 1.089, "perfect_crystal's_ballistic_conductance_per_fOhm_m2": 2.36, "percent_of_channels_reflected": 53.8, "program's_estimate_of_the_k_sum's_error_in_the_conductance_percent": 0.7}, "PBEsol": {"specific_resistance_fOhm_m2": 0.494, "conductance_per_fOhm_m2": 1.086, "perfect_crystal's_ballistic_conductance_per_fOhm_m2": 2.34, "percent_of_channels_reflected": 53.7, "program's_estimate_of_the_k_sum's_error_in_the_conductance_percent": 0.7}, "LAK": {"specific_resistance_fOhm_m2": 0.49, "conductance_per_fOhm_m2": 1.098, "perfect_crystal's_ballistic_conductance_per_fOhm_m2": 2.37, "percent_of_channels_reflected": 53.8, "program's_estimate_of_the_k_sum's_error_in_the_conductance_percent": 0.7}}, "clean_boundary's_specific_resistance_fOhm_m2": {"r²SCAN": 0.309, "PBEsol": 0.317, "LAK": 0.302}, "added_resistance_fOhm_m2": {"r²SCAN": 0.185, "PBEsol": 0.177, "LAK": 0.188}, "added_as_percent_of_the_clean": {"r²SCAN": 60, "PBEsol": 56, "LAK": 62}, "agreement": "All 3 methods with a value have it raise the resistance, by 56% to 62%.", "in_r²SCAN": {"guest's_neighbours_within_1.25_times_its_shortest_bonds_A": {"Rh": [2.34, 2.34, 2.45, 2.45, 2.45, 2.45, 2.49, 2.59, 2.59]}, "widening_over_the_clean_boundary_A": -0.33, "grains'_slide_from_the_start_A": 0.8, "largest_change_in_a_distance_under_3.5_A_from_the_start_A": 0.84, "guest's_Bader_charge_e": 1.05}, "notes_on_the_results": {"doubts": ["From its start at the searched site the grains slid by 0.8 Å, and neighbours' distances changed by up to 0.8 Å. So the boundary has changed its form, and the added resistance includes that.", "In r²SCAN and PBEsol and LAK this cell or the clean one lacks the second, refined self-consistent run, so their difference is less sure.", "In the transmission's longer slab r²SCAN leaves a force of 0.11 eV/Å on a relaxed atom."]}}], "the_boundary": {"about": "In r²SCAN, for the clean boundary in the periodic bicrystal. A bond joins atoms within 3.24 Å. An atom is disturbed if its neighbours lie, as a root mean square, over a tenth of the shortest bond from their places in either grain.", "lattice_constants_A": [3.801, 3.801, 3.801], "energy_J_m2": 1.457, "excess_volume_A3_per_A2": 0.38, "repeat's_area_A2": 16.1, "the_boundary's_plane_is": "no mirror or glide plane", "disturbed_atoms_per_nm2": 31.0, "net_bonds_missing_per_nm2": 18.6, "shortest_distances_A": {"bicrystal": {"Rh–Rh": 2.37}, "bulk": {"Rh–Rh": 2.69}}}, "structure_at_6.19_guests_per_nm2": {"guest's_place_among_the_atoms_between_counted_from_0": 12, "repeat_in_the_plane_A": [[3.8006, 0.0, 0.0], [-1.9003, 4.2492, 0.0]], "lower_crystal": {"fills_the_heights_below_A": 3.122, "vectors_A": [[-3.8006, 0.0, 0.0], [-1.9003, -4.2492, 0.0], [-1.9003, -1.6997, 0.8498]], "atoms_A": [["Rh", 0.949, 3.428, 6.947]]}, "atoms_between_A": [["Rh", 0.949, 1.733, 3.539], ["Rh", 2.849, 0.029, 4.404], ["Rh", -0.951, 2.576, 5.241], ["Rh", 0.949, 0.879, 6.093], ["Rh", 0.949, 3.432, 6.937], ["Rh", 2.849, 1.734, 7.792], ["Rh", 0.949, 0.035, 8.655], ["Rh", 0.949, 2.59, 9.473], ["Rh", 2.849, 0.885, 10.351], ["Rh", -0.951, 3.405, 11.176], ["Rh", 0.949, 1.722, 12.045], ["Rh", 0.949, 4.229, 12.883], ["Si", 0.949, 0.802, 14.196], ["Rh", -0.951, 2.563, 14.194], ["Rh", 0.949, 4.235, 15.507], ["Rh", 0.949, 1.727, 16.345], ["Rh", -0.951, 3.409, 17.215], ["Rh", 2.849, 0.887, 18.039], ["Rh", 0.949, 2.595, 18.917], ["Rh", 0.949, 0.045, 19.741], ["Rh", 2.849, 1.744, 20.602], ["Rh", 0.949, 3.442, 21.447], ["Rh", 0.949, 0.889, 22.298]], "upper_crystal": {"fills_the_heights_above_A": 22.719, "vectors_A": [[3.8006, 0.0, 0.0], [1.9003, 4.2492, 0.0], [1.9003, 1.6997, 0.8498]], "atoms_A": [["Rh", 0.949, 0.032, 19.745]]}}, "run_times": ["r²SCAN relaxation between two leads, in our DFT code, 2 runs (39 atoms): 35 to 66 s each on 16 vCPUs (AMD EPYC, Intel Xeon).", "r²SCAN relaxation of a bicrystal and its third vector, in our DFT code (150 atoms): 914 s on 32 vCPUs (Intel Xeon).", "r²SCAN relaxation of a bicrystal and its third vector, in our DFT code (150 atoms): 17 s on one H200.", "r²SCAN relaxation between two leads, in our DFT code, 2 runs (78 to 195 atoms): 295 to 541 s each on 32 vCPUs (AMD EPYC, Intel Xeon).", "r²SCAN transmission in our DFT code (295 atoms): 440 s on one H100.", "PBEsol transmission in our DFT code (295 atoms): 355 s on one H100.", "LAK transmission in our DFT code (295 atoms): 553 s on one H100.", "r²SCAN transmission in our DFT code, 2 runs (59 atoms): 372 to 402 s each on 16 vCPUs (AMD EPYC).", "PBEsol transmission in our DFT code, 2 runs (59 atoms): 279 to 280 s each on 16 vCPUs (AMD EPYC).", "LAK transmission in our DFT code, 2 runs (59 atoms): 400 to 625 s each on 16 vCPUs (AMD EPYC, Intel Xeon).", "r²SCAN relaxation of a bicrystal and its third vector, in our DFT code, 4 runs (30 to 60 atoms): 33 to 286 s each on 16 vCPUs (AMD EPYC, Intel Xeon).", "r²SCAN transmission in our DFT code (118 atoms): 2,248 s on 32 vCPUs (Intel Xeon).", "PBEsol transmission in our DFT code (118 atoms): 686 s on 32 vCPUs (AMD EPYC).", "LAK transmission in our DFT code (118 atoms): 3,086 s on 32 vCPUs (Intel Xeon)."]}